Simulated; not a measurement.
{"formula": "C13H15N3O2S", "space_group": "P-1", "property": "electric field gradients and quadrupole couplings", "method": {"name": "r²SCAN+rVV10", "program": "dft", "known_error": "In our tests on 74 crystals, 83 quadrupole couplings of various elements lay typically 10% from the measured ones, and within 25% four times in five, though small ones can be far off."}, "notes": ["The gradients are for atoms at rest. Vzz is the tensor's principal value of largest size. A coupling is the size of eQVzz/h, for the isotope's tabulated quadrupole moment Q (Stone, IAEA, INDC(NDS)-0833, 2021). A site's number counts its element's sites in the structure's order.", "Our tests had no ²H, and no ¹⁴N in a molecule. Where water or a CH₃, NH₃ or NH₄ group turns, a measured coupling is an average, and can be far smaller.", "The remaining notes are on the crystal's structure and ground state.", "In a crystal of molecules, the gap in r²SCAN+rVV10 was typically 35 to 45% narrower than by G₀W₀ in our tests."], "values": {"sites": {"C1": {"Vzz_1e21_V_per_m2": 3.02, "asymmetry": 0.17}, "C2": {"Vzz_1e21_V_per_m2": 3.45, "asymmetry": 0.2}, "C3": {"Vzz_1e21_V_per_m2": 3.08, "asymmetry": 0.64}, "C4": {"Vzz_1e21_V_per_m2": 2.01, "asymmetry": 0.42}, "C5": {"Vzz_1e21_V_per_m2": 2.91, "asymmetry": 0.04}, "C6": {"Vzz_1e21_V_per_m2": 2.74, "asymmetry": 0.1}, "C7": {"Vzz_1e21_V_per_m2": 3.26, "asymmetry": 0.72}, "C8": {"Vzz_1e21_V_per_m2": 0.83, "asymmetry": 0.24}, "C9": {"Vzz_1e21_V_per_m2": -2.12, "asymmetry": 0.13}, "C10": {"Vzz_1e21_V_per_m2": 3.08, "asymmetry": 0.2}, "C11": {"Vzz_1e21_V_per_m2": 2.13, "asymmetry": 0.45}, "C12": {"Vzz_1e21_V_per_m2": -3.87, "asymmetry": 0.04}, "C13": {"Vzz_1e21_V_per_m2": -4.08, "asymmetry": 0.03}, "H1": {"Vzz_1e21_V_per_m2": 2.88, "asymmetry": 0.07, "isotope": "2H", "quadrupole_coupling_size_MHz": 0.199, "highest_NQR_line_MHz": 0.153}, "H2": {"Vzz_1e21_V_per_m2": 2.66, "asymmetry": 0.04, "isotope": "2H", "quadrupole_coupling_size_MHz": 0.184, "highest_NQR_line_MHz": 0.14}, "H3": {"Vzz_1e21_V_per_m2": 2.62, "asymmetry": 0.08, "isotope": "2H", "quadrupole_coupling_size_MHz": 0.181, "highest_NQR_line_MHz": 0.139}, "H4": {"Vzz_1e21_V_per_m2": 2.69, "asymmetry": 0.01, "isotope": "2H", "quadrupole_coupling_size_MHz": 0.186, "highest_NQR_line_MHz": 0.14}, "H5": {"Vzz_1e21_V_per_m2": 2.63, "asymmetry": 0.07, "isotope": "2H", "quadrupole_coupling_size_MHz": 0.182, "highest_NQR_line_MHz": 0.14}, "H6": {"Vzz_1e21_V_per_m2": 2.69, "asymmetry": 0.1, "isotope": "2H", "quadrupole_coupling_size_MHz": 0.186, "highest_NQR_line_MHz": 0.144}, "H7": {"Vzz_1e21_V_per_m2": 2.84, "asymmetry": 0.02, "isotope": "2H", "quadrupole_coupling_size_MHz": 0.196, "highest_NQR_line_MHz": 0.148}, "H8": {"Vzz_1e21_V_per_m2": 2.85, "asymmetry": 0.07, "isotope": "2H", "quadrupole_coupling_size_MHz": 0.197, "highest_NQR_line_MHz": 0.151}, "H9": {"Vzz_1e21_V_per_m2": 2.71, "asymmetry": 0.01, "isotope": "2H", "quadrupole_coupling_size_MHz": 0.187, "highest_NQR_line_MHz": 0.141}, "H10": {"Vzz_1e21_V_per_m2": 2.79, "asymmetry": 0.07, "isotope": "2H", "quadrupole_coupling_size_MHz": 0.193, "highest_NQR_line_MHz": 0.148}, "H11": {"Vzz_1e21_V_per_m2": 2.73, "asymmetry": 0.05, "isotope": "2H", "quadrupole_coupling_size_MHz": 0.189, "highest_NQR_line_MHz": 0.144}, "H12": {"Vzz_1e21_V_per_m2": 2.69, "asymmetry": 0.06, "isotope": "2H", "quadrupole_coupling_size_MHz": 0.186, "highest_NQR_line_MHz": 0.142}, "H13": {"Vzz_1e21_V_per_m2": 2.74, "asymmetry": 0.04, "isotope": "2H", "quadrupole_coupling_size_MHz": 0.189, "highest_NQR_line_MHz": 0.144}, "H14": {"Vzz_1e21_V_per_m2": 2.7, "asymmetry": 0.02, "isotope": "2H", "quadrupole_coupling_size_MHz": 0.187, "highest_NQR_line_MHz": 0.141}, "H15": {"Vzz_1e21_V_per_m2": 2.88, "asymmetry": 0.05, "isotope": "2H", "quadrupole_coupling_size_MHz": 0.199, "highest_NQR_line_MHz": 0.152}, "O1": {"Vzz_1e21_V_per_m2": 11.9, "asymmetry": 0.07, "isotope": "17O", "quadrupole_coupling_size_MHz": 7.38, "highest_NQR_line_MHz": 2.21}, "O2": {"Vzz_1e21_V_per_m2": 11.5, "asymmetry": 0.24, "isotope": "17O", "quadrupole_coupling_size_MHz": 7.15, "highest_NQR_line_MHz": 2.12}, "N1": {"Vzz_1e21_V_per_m2": -7.67, "asymmetry": 0.04, "Vzz_axis": "towards a neighbouring C", "isotope": "14N", "quadrupole_coupling_size_MHz": 3.79, "highest_NQR_line_MHz": 2.89}, "N2": {"Vzz_1e21_V_per_m2": -12.1, "asymmetry": 0.13, "Vzz_axis": "at 81° to its shortest bond (to C)", "isotope": "14N", "quadrupole_coupling_size_MHz": 5.97, "highest_NQR_line_MHz": 4.66}, "N3": {"Vzz_1e21_V_per_m2": -7.94, "asymmetry": 0.05, "Vzz_axis": "towards a neighbouring C", "isotope": "14N", "quadrupole_coupling_size_MHz": 3.93, "highest_NQR_line_MHz": 2.99}, "S": {"Vzz_1e21_V_per_m2": 4.0, "asymmetry": 0.15, "isotope": "33S", "quadrupole_coupling_size_MHz": 6.71, "highest_NQR_line_MHz": 3.37}}}, "structure": {"cell": {"a": 5.724, "b": 8.92, "c": 12.37, "alpha": 92.4, "beta": 94.03, "gamma": 89.85}, "sites": [["C", "2i", 0.037, 0.3895, 0.2346], ["C", "2i", 0.061, 0.7658, 0.9277], ["C", "2i", 0.0718, 0.76, 0.2658], ["C", "2i", 0.0847, 0.9313, 0.2836], ["C", "2i", 0.1125, 0.71, 0.8247], ["C", "2i", 0.1477, 0.2791, 0.0309], ["C", "2i", 0.2142, 0.6519, 0.4431], ["C", "2i", 0.2314, 0.8675, 0.9921], ["C", "2i", 0.2402, 0.4357, 0.1904], ["C", "2i", 0.2972, 0.3805, 0.0886], ["C", "2i", 0.3085, 0.7793, 0.5214], ["C", "2i", 0.3124, 0.9909, 0.2638], ["C", "2i", 0.4464, 0.1897, 0.4896], ["H", "2i", -0.0093, 0.4335, 0.3132], ["H", "2i", 0.0505, 0.0177, 0.77], ["H", "2i", 0.0262, 0.6423, 0.4518], ["H", "2i", 0.0442, 0.9658, 0.366], ["H", "2i", 0.1018, 0.2765, 0.7149], ["H", "2i", 0.09, 0.7305, 0.1804], ["H", "2i", 0.1442, 0.944, 0.0473], ["H", "2i", 0.1951, 0.2359, 0.9521], ["H", "2i", 0.2108, 0.8831, 0.5091], ["H", "2i", 0.2728, 0.7453, 0.7916], ["H", "2i", 0.2884, 0.7485, 0.6048], ["H", "2i", 0.2997, 0.5476, 0.4655], ["H", "2i", 0.332, 0.9331, 0.9391], ["H", "2i", 0.3568, 0.8023, 0.0418], ["H", "2i", 0.4566, 0.4163, 0.0552], ["O", "2i", 0.424, 0.5027, 0.6567], ["O", "2i", 0.4699, 0.3454, 0.8175], ["N", "2i", 0.2522, 0.1636, 0.5007], ["N", "2i", 0.2517, 0.6792, 0.3298], ["N", "2i", 0.4967, 0.0343, 0.2491], ["S", "2i", 0.4251, 0.569, 0.2625]], "relaxed_in": "r²SCAN+rVV10", "starting_structure": "a measured one from the Crystallography Open Database"}, "ground_state": {"method": "r²SCAN+rVV10", "program": "dft", "energy_above_hull_meV_per_atom": 246, "magnetic_order": "none"}, "notes_on_the_results": {"notes": ["By Löwdin's projections, N1's p orbital along the axis of Vzz holds 1.50 electrons, and the two across it 1.13 each on average; N2's p orbital along the axis of Vzz holds 1.75 electrons, and the two across it 1.18 each on average; N3's p orbital along the axis of Vzz holds 1.50 electrons, and the two across it 1.12 each on average. These counts move charge from anions to cations, so they compare only between sites with like neighbours, and to about 0.03 electron. In our tests such counts followed large changes of a gradient, but not always those of about 10%.", "The remaining notes are on the crystal's structure and ground state.", "Its volume ends 7% smaller than in the measured structure from which it began. The calculation leaves out thermal and zero-point expansion."]}, "run_times": {"this_property": ["r²SCAN+rVV10 single point with electric field gradients (68 atoms, 80 k-points): 36 s on 16 vCPUs (AMD EPYC).", "r²SCAN+rVV10 single point (68 atoms, 80 k-points): 47 s on 16 vCPUs (AMD EPYC).", "Together these used 22 vCPU-minutes."]}}